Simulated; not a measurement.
{"formula": "Mg12In3Al", "space_group": "P4/mmm", "property": "plasma frequency and Fermi velocity", "method": {"name": "r²SCAN", "program": "The DFT code and BoltzTraP2 26.3.1", "known_error": "In our tests on 28 metals, its plasma frequencies missed the measured ones by 13% in the median and were mostly too high, most of all in the magnets Fe and FeSn, at 1.7 and 2.6 times the measured."}, "notes": ["BoltzTraP2 interpolated the bands from 14820 irreducible k-points. The sums over the Fermi surface are at 300 K, without spin–orbit coupling. The plasma frequency is Drude's, unscreened. All electrons are taken to have one mean free path λ, which isn't calculated. Correlations that make electrons heavier are left out."], "values": {"plasma_frequency_eV": 7.4, "rms_fermi_velocity_1e5_m_per_s": 11.0, "resistivity_times_mean_free_path_1e-16_ohm_m2": 10.2, "lowest_plasma_frequency_eV": 7.15, "highest_plasma_frequency_eV": 7.53, "resistivity_times_mean_free_path_along_best_axis_1e-16_ohm_m2": 9.86, "resistivity_times_mean_free_path_along_worst_axis_1e-16_ohm_m2": 11.0}, "structure": {"cell": {"a": 4.438, "c": 17.745}, "sites": [["Mg", "1a", 0, 0, 0], ["Mg", "1b", 0, 0, 0.5], ["Mg", "2g", 0, 0, 0.2527], ["Mg", "4i", 0, 0.5, 0.1262], ["Mg", "4i", 0, 0.5, 0.3799], ["In", "1c", 0.5, 0.5, 0], ["In", "2h", 0.5, 0.5, 0.2526], ["Al", "1d", 0.5, 0.5, 0.5]], "relaxed_in": "r²SCAN", "starting_structure": "a calculated one from the Alexandria database"}, "ground_state": {"method": "r²SCAN", "program": "dft", "energy_above_hull_meV_per_atom": 6, "magnetic_order": "none"}, "notes_on_the_results": {"notes": ["The plasma frequency is 7.53 eV in the ab plane and 7.15 along c, with a root mean square of 7.40. On their own k-mesh, these sums have 0.38 states per eV and atom at the Fermi level.", "The resistivity times λ is 9.86 × 10⁻¹⁶ Ω m² in the ab plane and 11.0 along c, with a harmonic mean of 10.2."]}, "run_times": {"this_property": ["r²SCAN single point with band energies, 29 runs (16 atoms, 243 k-points): from 11 s (bands at 40 k-points) to 78 s (bands at 1,482 k-points) on 16 vCPUs (AMD EPYC), summing to 22 min.", "BoltzTraP2, band interpolation and Boltzmann transport, 6 runs (16 atoms): from 11 s (12 bands, 40 irreducible k-points) to 88 s (14 bands, 2,673 irreducible k-points) on 4 vCPUs (AMD EPYC), summing to 3.1 min.", "BoltzTraP2, band interpolation and Boltzmann transport, 2 runs (16 atoms, 14 bands): 4.5 min (7,200 irreducible k-points) and 19 min (14,820 irreducible k-points) on 32 vCPUs.", "Together these used 19 vCPU-hours."]}}